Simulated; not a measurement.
{"formula": "In2S3", "space_group": "I4_1md", "property": "Pockels effect", "method": {"name": "r²SCAN perturbation theory for χ⁽²⁾, the Raman tensors and the Born charges, and r²SCAN+rVV10 finite displacements for the vibrations at Γ, in a clamped cell at 0 K and at low optical frequency", "program": "The DFT code, with our own scripts for combining those by Veithen, Gonze and Ghosez's formula", "known_error": "In our tests on ten bulk crystals with gaps over 1.5 eV in r²SCAN, a main entry was typically 16% from the measured one and 0.6 to 1.3 times it, but three or four times off against films of AlN and GaN, and other entries were rougher."}, "notes": ["r is in Voigt's notation, with x, y and z along a, b and c. Symmetry gives the entries that aren't listed, and all change sign in the inverted crystal.", "Each largest value is over all polarisations of the light and directions of the field. The field's sense, which isn't given, is the one that makes r positive, and its parts' signs follow that.", "A field E changes the refractive index n by −n³rE/2.", "The remaining notes are on the crystal's structure and ground state.", "The gap in r²SCAN+rVV10 is typically 20 to 30% too narrow, by our tests."], "structure": {"cell": {"a": 7.224, "c": 11.431}, "sites": [["In", "8b", 0, 0.2365, 0], ["S", "4a", 0, 0, 0.621], ["S", "8b", 0, 0.2473, 0.216]], "relaxed_in": "r²SCAN+rVV10", "starting_structure": "a calculated one from the Alexandria database"}, "values": {"largest_r_pm_per_V": 2.54, "largest_n3r_pm_per_V": 23.0, "largest_n3r_over_the_permittivity_along_the_field_pm_per_V": 3.56, "of_the_largest_r": {"light_polarised": "along c", "field": "along c", "electrons_part_pm_per_V": 1.84, "ions_part_pm_per_V": 0.7, "clamped_permittivity_along_the_field": 6.46, "vibrations_that_give_most": [{"frequency_cm-1": 276, "part_pm_per_V": -1.14, "kinetic_energy": "96% on S"}, {"frequency_cm-1": 123, "part_pm_per_V": 1.0, "kinetic_energy": "78% on In and 22% on S"}, {"frequency_cm-1": 300, "part_pm_per_V": 0.83, "kinetic_energy": "87% on S and 13% on In"}]}, "r_pm_per_V": {"r33": -2.54, "r51": -0.73, "r13": 0.32}, "electrons_parts_pm_per_V": {"r33": -1.84, "r51": 0.42, "r13": 0.41}, "ions_parts_pm_per_V": {"r33": -0.7, "r51": -1.15, "r13": -0.09}, "refractive_indices_for_light_polarised": {"across c": 2.118, "along c": 2.085}}, "measured": ["Measured on In2S3 (γ, P-3m1): refractive index 3.06 (300 K, As-doped).", "Measured on In2S3 (γ, P-3m1): refractive index 2.84 (300 K, Sb-doped)."], "ground_state": {"method": "r²SCAN+rVV10", "program": "dft", "energy_above_hull_meV_per_atom": 108, "magnetic_order": "none"}, "notes_on_the_results": {"notes": ["The electrons' response keeps r²SCAN's own gap, which is about 2.3 eV on its k-mesh, though a mesh can miss the band edges. The cell is clamped, as above its acoustic resonances, so the part that a piezoelectric strain adds is left out.", "The product n³r is largest for about the same light and field as r.", "The ratio of n³r to the clamped permittivity along the field is largest for about the same light and field as r.", "The remaining notes are on the crystal's structure and ground state.", "The crystal lies 108 meV per atom above another structure of this formula, a measured one (COD 4000813) in space group I4_1/amd."]}, "run_times": {"this_property": ["r²SCAN DFPT Raman tensors and χ⁽²⁾ with their ground state (10 atoms, 4×4×4 k-mesh, further k-points of its own for the field's response): 3.5 min on 16 vCPUs (Intel Xeon).", "r²SCAN+rVV10 finite-difference Γ-point phonons with their ground state (10 atoms, 75 k-points): 1.7 min on 16 vCPUs (Intel Xeon).", "r²SCAN DFPT permittivity and Born charges with their ground state (10 atoms, 75 k-points, further k-points of its own for the field's response): 14 s on 16 vCPUs (Intel Xeon).", "Together these used 86 vCPU-minutes."]}}